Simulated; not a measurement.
{"formula": "NiIn2GeO6", "space_group": "R3", "property": "relaxed structure and formation energy", "method": {"name": "r²SCAN+U (U = 2.4 eV on Ni)", "program": "dft", "known_error": "On oxides and halides with a U in our tests, it missed measured formation enthalpies by 0.03 eV per atom and volumes by 1% on average. Its competing phases and elements may have used any of our builds. Put on one zero, their energies agreed within 0.13 meV per atom in nine of ten, but about one magnetic run in fifty ended in another state."}, "notes": ["A learned potential took the relaxation's first steps, and DFT finished it. No distortion of lower symmetry was looked for, except any that an order of spins or orbitals brings, so the crystal may be unstable against one.", "The hull is built from a list of measured and predicted phases of these elements, in the same method. Most of those were relaxed by a learned potential and then loosely by DFT, which in a few left the potential's cell as it was.", "The energies of the metals with a U, and of O₂, F₂ and Cl₂, each have a shift that is fitted to measured formation enthalpies.", "A label such as In1 counts that element's sites, in the structure's order.", "Our list of phases has no other structure of this formula, so none was compared.", "Its gap is called direct or indirect in the zone of the magnetic cell, which is twice as large as the crystal's primitive cell and folds its bands.", "In our tests on oxides of divalent Mn or Ni, the gap in r²SCAN with a U was mostly too narrow, by up to 1.8 eV.", "r²SCAN+U can choose the wrong magnetic order, or give one to a crystal that really has none."], "values": {"formation_energy_eV_per_atom": -1.765, "energy_above_hull_meV_per_atom": 51, "band_gap_eV": 2.28, "gap_is_direct": false, "least_direct_gap_eV": 2.3, "density_g_per_cm3": 6.92, "volume_Å3_per_atom": 10.96, "magnetic_order": "antiferromagnetic", "kind_of_order_is_decided_in_this_method": true, "net_moment_μB_per_formula_unit": 0.0, "dimensions_of_bonding": 3, "is_polar": true, "nearest_neighbours_Å": {"Ge–O": 1.88, "Ni–O": 2.03, "In–O": 2.1}, "neighbours": {"Ni": "6 O (3 at 2.03 and 3 at 2.19 Å) [NiO₆ octahedron, angles 82 to 100°]", "In1": "6 O (3 at 2.10 and 3 at 2.26 Å) [InO₆ octahedron, angles 75 to 111°]", "In2": "6 O (3 at 2.12 and 3 at 2.25 Å) [InO₆ octahedron, angles 70 to 109°]", "Ge": "6 O (3 at 1.88 and 3 at 1.96 Å) [GeO₆ octahedron, angles 83 to 97°]", "O1": "1 Ge at 1.96 Å, 1 Ni at 2.03 Å and 2 In at 2.10 and 2.25 Å", "O2": "1 Ge at 1.88 Å, 2 In at 2.12 and 2.26 Å and 1 Ni at 2.19 Å"}, "shortest_distances_of_other_pairs_Å": {"In–Ge": 2.94, "Ni–In": 2.98, "Ni–Ge": 3.75, "In–In": 3.78}, "lowest_mixture_of_other_formulas": [{"formula": "In2O3", "space_group": "Ia-3", "share_of_atoms": 0.375, "formation_energy_eV_per_atom": -1.94, "structure_is_from": "the Materials Project"}, {"formula": "Ni2GeO4", "space_group": "Fd-3m", "share_of_atoms": 0.35, "formation_energy_eV_per_atom": -1.587, "structure_is_from": "the Materials Project"}, {"formula": "In2Ge2O7", "space_group": "Fd-3m", "share_of_atoms": 0.275, "formation_energy_eV_per_atom": -1.935, "structure_is_from": "the Materials Project"}], "energy_above_that_mixture_meV_per_atom": 51}, "structure": {"cell": {"a": 5.249, "c": 13.786}, "sites": [["Ni", "3a", 0, 0, 0], ["In", "3a", 0, 0, 0.2161], ["In", "3a", 0, 0, 0.7192], ["Ge", "3a", 0, 0, 0.506], ["O", "9b", 0.0277, 0.7292, 0.5972], ["O", "9b", 0.0493, 0.3364, 0.1039]], "relaxed_in": "r²SCAN+U (U = 2.4 eV on Ni)", "before_relaxation": {"source": "a calculated one from the Alexandria database", "space_group": "R3", "cell": {"a": 5.314, "c": 13.987}, "sites": [["Ni", "3a", 0, 0, 0], ["In", "3a", 0, 0, 0.2164], ["In", "3a", 0, 0, 0.7196], ["Ge", "3a", 0, 0, 0.5065], ["O", "9b", 0.0273, 0.7285, 0.5983], ["O", "9b", 0.0484, 0.3351, 0.1046]]}}, "notes_on_the_results": {"notes": ["Through its 6 O, Ni shares a face with 1 In, edges with 3 In, and corners with 3 In and 6 Ge. Through its 6 O, In1 shares a face with 1 Ni, edges with 3 Ge, and corners with 3 Ni and 6 In (In–O–In 119 to 123°). Through its 6 O, In2 shares a face with 1 Ge, edges with 3 Ni, and corners with 6 In (In–O–In 119 to 123°) and 3 Ge. Through its 6 O, Ge shares a face with 1 In, edges with 3 In, and corners with 6 Ni and 3 In.", "The formation energy is relative to Ni's fitted energy, tetragonal In, diamond Ge and O₂'s fitted energy.", "The In₂Ge₂O₇ in the mixture lies 4 meV per atom below a measured form, which is in space group C2/m (COD 8100988).", "Occupations of the d shells' natural orbitals, out of 1 for each spin, with U = 2.4 eV on Ni: Ni, majority 1.00 × 3, 0.99 × 2 and minority 1.00 × 3, 0.14 × 2."]}, "run_times": {"relaxation_and_ground_state": ["The learned potential PET-OMat, first guess at the structure, which DFT may not use (10 atoms): 11 s on 4 vCPUs (AMD EPYC).", "r²SCAN+U single point, 7 runs: from 6 s (10 atoms, 4×4×4 k-mesh, light settings) to 31 s (10 atoms, 7×7×7 k-mesh, spin-polarised) on 4 vCPUs (AMD EPYC), summing to 1.9 min.", "r²SCAN+U single point, 2 runs (spin-polarised): 12 s (10 atoms, 392 k-points) and 14 s (20 atoms, 196 k-points) on 16 vCPUs (AMD EPYC).", "r²SCAN+U relaxation (10 atoms, 98 k-points, spin-polarised, 6 steps): 10 s on 16 vCPUs (AMD EPYC).", "r²SCAN+U single point with band energies, 2 runs (20 atoms, 196 k-points, spin-polarised): 18 s (bands at 17 k-points) and 22 s (bands at 46 k-points) on 16 vCPUs (AMD EPYC).", "Together these used 28 vCPU-minutes."]}}